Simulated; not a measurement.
{"formula": "Rb4Dy3ScSe8", "space_group": "R-3m", "property": "relaxed structure and formation energy", "method": {"name": "r²SCAN+rVV10", "program": "our DFT code"}, "notes": ["A learned potential took the relaxation's first steps, and DFT finished it. No distortion of lower symmetry was looked for, except any that an order of spins or orbitals brings, so the crystal may be unstable against one.", "The hull is built from a list of measured and predicted phases of these elements, in the same method. Most of those were relaxed by a learned potential and then loosely by DFT, which in a few left the potential's cell as it was.", "A label such as Rb1 counts that element's sites, in the structure's order.", "The formation energy is relative to bcc Rb, hcp Dy (taken without spin, though weak 5d moments would lower that metal by about 20 meV per atom in r²SCAN with 4f frozen), hcp Sc (ferromagnetic in r²SCAN+rVV10, unlike the real metal; the moments lower that metal by about 40 meV per Sc atom) and trigonal Se.", "Our list of phases has no other structure of this formula, so none was compared.", "Dy is calculated as trivalent, with its 4f electrons held in the core, so their moment and levels are left out. Its PAW file is pslibrary's, regenerated with an added f projector that was set by agreement with VASP.", "Holding 4f in the core leaves false steps in formation energy from one lanthanide to the next. The energy above the hull mostly cancels these steps. A frozen 4f shell overstates the lanthanides' contraction. In our r²SCAN tests against measured cells, insulators' volumes were typically 2% too large with Pr or Nd and 1 to 2% too small with Dy to Tm, against 0.5% too large with Y, La or Lu.", "The gap in r²SCAN+rVV10 is usually too narrow, but the 4f levels that are left out, above all Pr's and Tb's, can really lie inside a wide gap, and make the real one narrower still."], "caution": "Some of these results are doubtful; see the notes after them.", "structure": {"cell": {"a": 8.283, "c": 23.654}, "sites": [["Rb", "3a", 0, 0, 0], ["Rb", "9e", 0.5, 0, 0], ["Dy", "9d", 0.5, 0, 0.5], ["Sc", "3b", 0, 0, 0.5], ["Se", "6c", 0, 0, 0.2329], ["Se", "18h", 0.1617, 0.8383, 0.5645]], "relaxed_in": "r²SCAN+rVV10", "before_relaxation": {"source": "a calculated one from the Alexandria database", "space_group": "R-3m", "cell": {"a": 8.389, "c": 23.935}, "sites": [["Rb", "3a", 0, 0, 0], ["Rb", "9e", 0.5, 0, 0], ["Dy", "9d", 0.5, 0, 0.5], ["Sc", "3b", 0, 0, 0.5], ["Se", "6c", 0, 0, 0.2323], ["Se", "18h", 0.1615, 0.8385, 0.5639]]}}, "values": {"formation_energy_eV_per_atom": -1.991, "energy_above_hull_meV_per_atom": 7, "band_gap_eV": 2.01, "density_g_per_cm3": 5.34, "volume_Å3_per_atom": 29.28, "magnetic_order_without_4f_moments": "none", "dimensions_of_bonding": 3, "is_polar": false, "nearest_neighbours_Å": {"Sc–Se": 2.78, "Dy–Se": 2.86, "Rb–Se": 3.37}, "neighbours": {"Rb1": "6 Se at 3.45 Å [RbSe₆ octahedron, angles 76 to 104°]", "Rb2": "6 Se at 3.37 Å", "Dy": "6 Se (2 at 2.86 and 4 at 2.87 Å) [DySe₆ octahedron, angles 84 to 96°]", "Sc": "6 Se at 2.78 Å [ScSe₆ octahedron]", "Se1": "3 Dy at 2.86 Å and 3 Rb at 3.37 Å", "Se2": "1 Sc at 2.78 Å, 2 Dy at 2.87 Å and 3 Rb (2 at 3.37 and 1 at 3.45 Å)"}, "lowest_mixture_of_other_formulas": [{"formula": "RbDySe2", "space_group": "R-3m", "share_of_atoms": 0.75, "formation_energy_eV_per_atom": -2.041, "structure_is_by_analogy": true}, {"formula": "RbScSe2", "space_group": "R-3m", "share_of_atoms": 0.25, "formation_energy_eV_per_atom": -1.867, "structure_is_by_analogy": true}], "energy_above_that_mixture_meV_per_atom": 7}, "notes_on_the_results": {"notes": ["Through its 6 Se, Dy shares edges with 4 Dy and 2 Sc. Through its 6 Se, Sc shares edges with 6 Dy. That count leaves out Rb.", "No moments survive from a start with parallel spins.", "Whether the band gap is direct is left open, since the calculated cell is nearly 4 copies of a smaller one, whose bands it folds together."], "on_the_method": {"known_error": "On compounds with a large volume per atom in our tests, it missed measured formation enthalpies by 0.06 eV per atom and volumes by 1.7% on average. Its competing phases and elements may have used any of our builds. Put on one zero, their energies agreed within 0.13 meV per atom in nine of ten, but about one magnetic run in fifty ended in another state."}}, "run_times": {"relaxation_and_ground_state": ["The learned potential PET-OMat, first guess at the structure, which DFT may not use (16 atoms): 6 s on 4 vCPUs (Intel Xeon).", "Our DFT code, r²SCAN+rVV10 single point (16 atoms, 25 k-points, spin-polarised): 16 s on 4 vCPUs (AMD EPYC).", "Our DFT code, r²SCAN+rVV10 single point (16 atoms, 108 k-points): 13 s on 16 vCPUs (Intel Xeon).", "Our DFT code, r²SCAN+rVV10 relaxation (16 atoms, 25 k-points, 5 steps): 13 s on 16 vCPUs (Intel Xeon).", "Our DFT code, r²SCAN+rVV10 single point with band energies (16 atoms, 25 k-points, bands at 35 k-points): 14 s on 16 vCPUs (Intel Xeon).", "Our DFT code, r²SCAN+rVV10 single point with band energies (16 atoms, 25 k-points, bands at 3 k-points): 7 s on 4 vCPUs (AMD EPYC).", "Together these used 13 vCPU-minutes."]}}